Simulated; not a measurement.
{"formula": "Ca2CuO2Cl2", "space_group": "I4/mmm", "property": "phonon spectrum", "method": {"name": "harmonic phonons by finite displacements in r²SCAN", "program": "The DFT code for the forces and phonopy 4.13 for the interpolation, with our own scripts for the force constants and sums", "known_error": "In our tests of r²SCAN on magnetic insulators, mostly with a U, the highest optical frequency at Γ, without any longitudinal shift, was typically 1% from the measured one and at worst 35% (17 crystals), and the entropy, which lacks the spins' part, up to 22% too low (4)."}, "notes": ["The force constants are from frozen waves at 5 distinct wavevectors, on a superlattice that is at least 7 Å across.", "Its magnetic state has less symmetry than its space group, as has any distortion that comes with it, which can split modes, and where it makes two kinds of one named point, the softer is listed.", "The LO–TO splitting is from Born charges and ε∞ found by perturbation theory with PBEsol+U, on the crystal as relaxed in PBEsol+U, with a U of 7 eV on Cu, so the longitudinal modes and the highest frequency are less sure than the rest.", "The optical frequencies at Γ are without the shift of the longitudinal modes.", "The sums over the modes are given whether or not the crystal survives to each temperature, and leave out anharmonicity, thermal expansion and the spins' part.", "An instability between the calculated wavevectors could be missed, as could a weak one to a uniform strain.", "The Debye temperature is that of a Debye spectrum with the same mean frequency, and can lie far from the usual one, which rests on the sound waves.", "The dispersion's lines are in the reciprocal axes of the conventional cell, and run from Γ up to the wave that doubles the primitive cell. A point with * is interpolated, which is least sure for the lowest branches, and can make a real mode imaginary. At ζ = 0 the longitudinal modes have their shift for that direction. On a superlattice under 10 Å across, a low mode with * can be off by half or more, as one was in our test of HfVGe. The moments make some equivalent directions unlike. Each line is only one of those, and its indices don't say which.", "Wavevectors q are in the reciprocal axes of the conventional cell.", "The remaining notes are on the crystal's structure and ground state.", "r²SCAN can choose the wrong magnetic order, or give one to a crystal that really has none."], "caution": "Some of these results are doubtful; see the notes after them.", "structure": {"cell": {"a": 3.843, "c": 15.279}, "sites": [["Ca", "4e", 0, 0, 0.3978], ["Cu", "2a", 0, 0, 0], ["O", "4c", 0, 0.5, 0], ["Cl", "4e", 0, 0, 0.1804]], "relaxed_in": "r²SCAN", "starting_structure": "a measured one from the Crystallography Open Database"}, "values": {"has_imaginary_modes": null, "highest_frequency_cm-1": 669, "optical_frequencies_at_gamma_cm-1": [114, 114, 121, 121, 150, 159, 169, 169, 188, 188, 190, 221, 300, 334, 334, 362, 630, 630], "highest_longitudinal_frequency_at_gamma_cm-1": 669, "frequencies_at_zone_boundary_cm-1": {"q = (1/2, 1/2, 0)": [11, 110, 125, 134, 154, 162, 169, 177, 182, 182, 185, 186, 188, 215, 232, 235, 327, 327, 460, 477, 627], "q = (0, 0, 1)": [48, 48, 48, 82, 82, 152, 152, 153, 153, 155, 166, 190, 190, 221, 237, 306, 334, 334, 433, 630, 630], "q = (1/2, 0, 1/2)": [90, 113, 127, 130, 131, 137, 138, 149, 175, 184, 196, 208, 232, 254, 276, 280, 285, 307, 399, 578, 616]}, "dispersion_cm-1": {"(ζ, 0, 0)": {"ζ = 0": [0, 0, 0, 114, 120, 121, 121, 150, 159, 169, 169, 188, 190, 221, 237, 300, 334, 362, 372, 630, 669], "ζ = 1/4*": [64, 84, 118, 122, 125, 132, 134, 158, 162, 170, 188, 199, 206, 235, 242, 273, 322, 330, 385, 623, 633], "ζ = 1/2*": [85, 119, 127, 129, 132, 137, 139, 149, 163, 194, 196, 209, 227, 256, 274, 283, 284, 307, 399, 578, 616], "ζ = 3/4*": [46, 97, 105, 120, 128, 134, 148, 153, 170, 175, 181, 188, 227, 237, 240, 249, 322, 351, 382, 623, 626], "ζ = 1": [48, 48, 48, 82, 82, 152, 152, 153, 153, 155, 166, 190, 190, 221, 237, 306, 334, 334, 433, 630, 630]}, "(ζ, ζ, 0)": {"ζ = 0": [0, 0, 0, 114, 120, 121, 121, 150, 159, 169, 169, 188, 190, 221, 237, 300, 334, 362, 372, 630, 669], "ζ = 1/8*": [46, 64, 97, 116, 124, 129, 141, 145, 165, 169, 182, 195, 201, 226, 230, 279, 316, 344, 390, 610, 666], "ζ = 1/4*": [88, 109, 122, 132, 142, 143, 146, 158, 175, 178, 200, 210, 216, 233, 237, 254, 283, 303, 424, 559, 652], "ζ = 3/8*": [107, 117, 131, 132, 146, 152, 156, 161, 182, 184, 184, 194, 199, 223, 235, 257, 305, 306, 450, 503, 634], "ζ = 1/2": [11, 110, 125, 134, 154, 162, 169, 177, 182, 182, 185, 186, 188, 215, 232, 235, 327, 327, 460, 477, 627]}, "(0, 0, ζ)": {"ζ = 0": [0, 0, 0, 114, 114, 121, 121, 157, 169, 169, 188, 188, 190, 221, 227, 300, 334, 334, 434, 630, 630], "ζ = 1/4*": [15, 15, 17, 106, 106, 128, 128, 157, 168, 168, 186, 188, 188, 221, 230, 301, 334, 334, 434, 630, 630], "ζ = 1/2*": [30, 30, 33, 96, 96, 137, 137, 156, 164, 164, 178, 189, 189, 221, 233, 303, 334, 334, 433, 630, 630], "ζ = 3/4*": [42, 42, 44, 86, 86, 145, 145, 155, 159, 159, 169, 190, 190, 221, 236, 305, 334, 334, 433, 630, 630], "ζ = 1": [48, 48, 48, 82, 82, 152, 152, 153, 153, 155, 166, 190, 190, 221, 237, 306, 334, 334, 433, 630, 630]}}, "density_of_states": {"bin_width_cm-1": 40, "percent_of_modes": [0, 3, 9, 23, 19, 14, 8, 7, 2, 2, 2, 1, 1, 1, 2, 4, 2]}, "mean_frequency_cm-1": 235, "mean_frequency_by_element_cm-1": {"Ca": 181, "Cu": 229, "O": 374, "Cl": 154}, "debye_temperature_of_the_mean_frequency_K": 451, "widest_gap_cm-1": 17, "branch_groups": [{"branches": 19, "range_cm-1": [0, 460], "kinetic_energy_percent": {"Cl": 32, "Ca": 32, "O": 22, "Cu": 15}}, {"branches": 2, "range_cm-1": [477, 669], "kinetic_energy_percent": {"O": 91}}], "zero_point_energy_meV_per_atom": 43.7, "vibrational_free_energy_meV_per_atom": {"50 K": 43, "100 K": 41, "200 K": 27, "298 K": 3, "600 K": -110, "1000 K": -318}, "vibrational_entropy_J_per_K_mol_atoms": {"50 K": 1.8, "100 K": 7.7, "200 K": 19.0, "298 K": 27.3, "600 K": 43.5, "1000 K": 56.0}, "isochoric_heat_capacity_J_per_K_mol_atoms": {"50 K": 4.6, "100 K": 12.6, "200 K": 19.5, "298 K": 22.0, "600 K": 24.1, "1000 K": 24.6}, "isochoric_specific_heat_at_298_K_J_per_g_K": 0.624, "mean_on_site_force_constant_N_per_m": {"Ca": 86, "Cu": 252, "O": 160, "Cl": 54}, "rms_displacement_along_one_axis_at_298_K_Å": null, "rms_displacement_along_one_axis_at_0_K_Å": null, "rms_displacement_by_axis_at_298_K_Å": null}, "measured": ["Measured: highest zone-centre phonon 612.4 cm⁻¹ (powder, infrared absorption)."], "ground_state": {"method": "r²SCAN", "program": "dft", "energy_above_hull_meV_per_atom": 0, "magnetic_order": "antiferromagnetic"}, "notes_on_the_results": {"notes": ["The mode of 11 cm⁻¹ at q = (1/2, 1/2, 0) is within the calculation's noise of zero, and so might be imaginary.", "The zone's boundary is listed only where a wave doubles the cell. The softest mode there has 100% of its kinetic energy on O, and moves the atoms mostly perpendicular to c. O moves furthest.", "A mode at Γ or on the zone's boundary is too soft, beside the calculation's noise, to be sure of its frequency or that it's real, so the displacements are unsettled and may be far off, and the sums at 50 to 200 K are less sure than the rest.", "The forces are those of its calculated antiferromagnetic order at 0 K.", "The remaining notes are on the crystal's structure and ground state.", "Without a U, the gap in r²SCAN of a compound with moments on an open d shell can be several times too narrow."]}, "run_times": {"this_property": ["r²SCAN single point, 37 runs (spin-polarised): from 11 s (14 atoms, 256 k-points) to 3.0 min (28 atoms, 128 k-points) on 16 vCPUs (AMD EPYC), summing to 38 min.", "PBEsol+U single point, 5 runs (14 atoms, spin-polarised): from 9 s (24 k-points, light settings) to 27 s (200 k-points) on 4 vCPUs (AMD EPYC), summing to 67 s.", "PBEsol+U search for the lowest filling of the orbitals, 2 runs (14 atoms, 15 k-points, spin-polarised, light settings): 5 to 7 s each on 4 vCPUs (AMD EPYC).", "PBEsol+U relaxation (14 atoms, 36 k-points, spin-polarised, 7 steps): 26 s on 4 vCPUs (AMD EPYC).", "PBEsol+U single point with band energies, 2 runs (14 atoms, 200 k-points, spin-polarised): 12 s (bands at 51 k-points) and 14 s (bands at 68 k-points) on 16 vCPUs (AMD EPYC).", "PBEsol+U single point with band energies (14 atoms, 200 k-points, bands at 10 k-points, spin-polarised): 27 s on 4 vCPUs (AMD EPYC).", "PBEsol+U DFPT permittivity and Born charges with their ground state (14 atoms, 75 k-points, 768-point k-mesh for the field's response in a reduced basis, spin-polarised): 4.9 min on 16 vCPUs (AMD EPYC).", "phonopy, phonon spectrum and thermal properties from given force constants (7 atoms): 2 s on 4 vCPUs (AMD EPYC).", "phonopy, phonon density of states from given force constants (7 atoms): 2 s on 4 vCPUs (AMD EPYC).", "phonopy, phonon dispersion from given force constants (7 atoms): 1 s on 4 vCPUs (AMD EPYC).", "Together these used 12 vCPU-hours."]}}